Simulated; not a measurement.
{"formula": "Y4SnN3", "space_group": "P6_3/mmc", "property": "orbital make-up of the electronic states", "method": {"name": "r²SCAN, with Löwdin's projections of the states", "program": "our DFT code", "known_error": "In our tests on 61 crystals, our DFT code and VASP agreed within 0.05 eV on a centre and 1 point on a share nine times in ten, but another choice of orbitals often changes a share by 10 to 60% of itself, and typically moves a centre by 0.1 eV, or by 0.3 for an early metal's d and 0.7 for a metal's p."}, "notes": ["Our DFT code projects the states on free atoms' orbitals, made orthogonal by Löwdin's method, and our own script averages over energy, so counts and shares are approximate.", "A shell's centre is the mean energy of the middle 80% of its filled states, over all its element's atoms, and its marks are the means around their 10% and 90% points. Its count includes its share of the bonds, so a formally empty shell has one too.", "What a shell has below the lowest energy that is counted, as in the 2s bands of N, O and F, is left out, so its count can be short.", "Energies are from the Fermi level, and states are counted down to −12 eV, or −17 for Sn 5s. A shell may have gaps between its marks, so its centre is a mean and needn't be a level. Weight in a distant band can pull a mark far out, and the centre too.", "Densities of states are of both spins, and are converged to about 5%, except beside narrow peaks and in dips. Those at the Fermi level are averaged over about 0.1 eV, so beside a steep edge they take in its tail.", "The rest of the states lies in shells that aren't named, such as most elements' outer s, or in no orbital, as between the atoms. Most metals' empty p shells aren't projected on, so their neighbours' counts and shares take in part of that weight.", "The d shell of Y is wide enough to take in part of the neighbours' states, so its weight in the filled states and at the Fermi level can be too high.", "These states are calculated without spin–orbit coupling, which would split Sn 5p."], "values": {"filled_shells": {"Y 4d": {"electrons_per_atom": 1.6, "centre_eV": -3.21, "lower_mark_eV": -5.1, "upper_mark_eV": -0.7}, "Sn 5s": {"electrons_per_atom": 1.5, "centre_eV": -7.35, "lower_mark_eV": -9.2, "upper_mark_eV": -3.9}, "Sn 5p": {"electrons_per_atom": 2.8, "centre_eV": -2.39, "lower_mark_eV": -5.6, "upper_mark_eV": -1.0}, "N 2p": {"electrons_per_atom": 4.1, "centre_eV": -3.61, "lower_mark_eV": -4.7, "upper_mark_eV": -2.8}}, "states_at_the_fermi_level_per_eV_per_atom": 0.16, "mean_states_per_eV_per_atom_in_ranges_from_the_fermi_level": {"−1.5 to 0 eV": 0.14, "−0.3 to 0 eV": 0.14, "0 to 0.3 eV": 0.18, "0 to 1.5 eV": 0.33}, "shares_at_the_fermi_level_percent": {"Y 4d": 75, "Sn 5p": 16, "N 2p": 4, "Sn 5s": 1, "the rest": 3}, "states_at_the_fermi_level_per_eV_per_atom_of_its_element": {"Y 4d": 0.24, "Sn 5s": 0.017, "Sn 5p": 0.21, "N 2p": 0.019}}, "structure": {"cell": {"a": 3.506, "c": 26.522}, "sites": [["Y", "4e", 0, 0, 0.1547], ["Y", "4f", "1/3", "2/3", 0.0514], ["Sn", "2c", "1/3", "2/3", 0.25], ["N", "2a", 0, 0, 0], ["N", "4f", "1/3", "2/3", 0.6086]], "relaxed_in": "r²SCAN", "starting_structure": "a calculated one from the Open Quantum Materials Database"}, "ground_state": {"method": "r²SCAN", "program": "our DFT code", "energy_above_hull_meV_per_atom": 35, "magnetic_order": "none"}, "notes_on_the_results": {"notes": ["Within 1.5 eV of the Fermi level the density of states, per eV and atom and averaged over about 0.1 eV, is highest (0.47) at +0.55 eV. Within 1.5 eV of the Fermi level it is lowest (0.071) at −1.15 eV."]}, "run_times": {"this_property": ["Our DFT code, r²SCAN single point with density of states (16 atoms, 432 k-points, 1,452-point k-mesh for the density of states): 21 s on 16 vCPUs (AMD EPYC)."]}}